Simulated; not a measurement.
{"formula": "C12H20OS4", "space_group": "P-1", "property": "electric field gradients and quadrupole couplings", "method": {"name": "r²SCAN+rVV10", "program": "dft", "known_error": "In our tests on 74 crystals, 83 quadrupole couplings of various elements lay typically 10% from the measured ones, and within 25% four times in five, though small ones can be far off."}, "notes": ["The gradients are for atoms at rest. Vzz is the tensor's principal value of largest size. A coupling is the size of eQVzz/h, for the isotope's tabulated quadrupole moment Q (Stone, IAEA, INDC(NDS)-0833, 2021). A site's number counts its element's sites in the structure's order.", "Our tests had no ²H. Where water or a CH₃, NH₃ or NH₄ group turns, a measured coupling is an average, and can be far smaller.", "The remaining notes are on the crystal's structure and ground state.", "In a crystal of molecules, the gap in r²SCAN+rVV10 was typically 35 to 45% narrower than by G₀W₀ in our tests."], "values": {"sites": {"C1": {"Vzz_1e21_V_per_m2": 0.69, "asymmetry": 0.51}, "C2": {"Vzz_1e21_V_per_m2": 0.84, "asymmetry": 0.28}, "C3": {"Vzz_1e21_V_per_m2": 1.43, "asymmetry": 0.14}, "C4": {"Vzz_1e21_V_per_m2": 0.87, "asymmetry": 0.21}, "C5": {"Vzz_1e21_V_per_m2": 0.67, "asymmetry": 0.44}, "C6": {"Vzz_1e21_V_per_m2": 0.85, "asymmetry": 0.27}, "C7": {"Vzz_1e21_V_per_m2": 1.02, "asymmetry": 0.31}, "C8": {"Vzz_1e21_V_per_m2": 2.15, "asymmetry": 0.64}, "C9": {"Vzz_1e21_V_per_m2": 3.07, "asymmetry": 0.61}, "C10": {"Vzz_1e21_V_per_m2": -2.2, "asymmetry": 0.44}, "C11": {"Vzz_1e21_V_per_m2": 0.98, "asymmetry": 0.41}, "C12": {"Vzz_1e21_V_per_m2": -2.57, "asymmetry": 0.58}, "H1": {"Vzz_1e21_V_per_m2": 2.8, "asymmetry": 0.04, "isotope": "2H", "quadrupole_coupling_size_MHz": 0.194, "highest_NQR_line_MHz": 0.147}, "H2": {"Vzz_1e21_V_per_m2": 2.78, "asymmetry": 0.03, "isotope": "2H", "quadrupole_coupling_size_MHz": 0.192, "highest_NQR_line_MHz": 0.145}, "H3": {"Vzz_1e21_V_per_m2": 2.81, "asymmetry": 0.04, "isotope": "2H", "quadrupole_coupling_size_MHz": 0.194, "highest_NQR_line_MHz": 0.148}, "H4": {"Vzz_1e21_V_per_m2": 2.83, "asymmetry": 0.01, "isotope": "2H", "quadrupole_coupling_size_MHz": 0.196, "highest_NQR_line_MHz": 0.147}, "H5": {"Vzz_1e21_V_per_m2": 2.87, "asymmetry": 0.02, "isotope": "2H", "quadrupole_coupling_size_MHz": 0.198, "highest_NQR_line_MHz": 0.15}, "H6": {"Vzz_1e21_V_per_m2": 2.82, "asymmetry": 0.04, "isotope": "2H", "quadrupole_coupling_size_MHz": 0.195, "highest_NQR_line_MHz": 0.148}, "H7": {"Vzz_1e21_V_per_m2": 2.8, "asymmetry": 0.04, "isotope": "2H", "quadrupole_coupling_size_MHz": 0.193, "highest_NQR_line_MHz": 0.147}, "H8": {"Vzz_1e21_V_per_m2": 2.77, "asymmetry": 0.04, "isotope": "2H", "quadrupole_coupling_size_MHz": 0.191, "highest_NQR_line_MHz": 0.145}, "H9": {"Vzz_1e21_V_per_m2": 2.85, "asymmetry": 0.02, "isotope": "2H", "quadrupole_coupling_size_MHz": 0.197, "highest_NQR_line_MHz": 0.149}, "H10": {"Vzz_1e21_V_per_m2": 2.81, "asymmetry": 0.04, "isotope": "2H", "quadrupole_coupling_size_MHz": 0.194, "highest_NQR_line_MHz": 0.148}, "H11": {"Vzz_1e21_V_per_m2": 2.8, "asymmetry": 0.03, "isotope": "2H", "quadrupole_coupling_size_MHz": 0.194, "highest_NQR_line_MHz": 0.147}, "H12": {"Vzz_1e21_V_per_m2": 2.68, "asymmetry": 0.04, "isotope": "2H", "quadrupole_coupling_size_MHz": 0.185, "highest_NQR_line_MHz": 0.141}, "H13": {"Vzz_1e21_V_per_m2": 2.74, "asymmetry": 0.06, "isotope": "2H", "quadrupole_coupling_size_MHz": 0.189, "highest_NQR_line_MHz": 0.145}, "H14": {"Vzz_1e21_V_per_m2": 2.74, "asymmetry": 0.03, "isotope": "2H", "quadrupole_coupling_size_MHz": 0.189, "highest_NQR_line_MHz": 0.144}, "H15": {"Vzz_1e21_V_per_m2": 2.76, "asymmetry": 0.02, "isotope": "2H", "quadrupole_coupling_size_MHz": 0.191, "highest_NQR_line_MHz": 0.144}, "H16": {"Vzz_1e21_V_per_m2": 2.78, "asymmetry": 0.04, "isotope": "2H", "quadrupole_coupling_size_MHz": 0.192, "highest_NQR_line_MHz": 0.146}, "H17": {"Vzz_1e21_V_per_m2": 2.7, "asymmetry": 0.08, "isotope": "2H", "quadrupole_coupling_size_MHz": 0.187, "highest_NQR_line_MHz": 0.144}, "H18": {"Vzz_1e21_V_per_m2": 2.65, "asymmetry": 0.02, "isotope": "2H", "quadrupole_coupling_size_MHz": 0.183, "highest_NQR_line_MHz": 0.138}, "H19": {"Vzz_1e21_V_per_m2": 2.74, "asymmetry": 0.04, "isotope": "2H", "quadrupole_coupling_size_MHz": 0.189, "highest_NQR_line_MHz": 0.144}, "H20": {"Vzz_1e21_V_per_m2": 2.79, "asymmetry": 0.03, "isotope": "2H", "quadrupole_coupling_size_MHz": 0.193, "highest_NQR_line_MHz": 0.146}, "O": {"Vzz_1e21_V_per_m2": 15.9, "asymmetry": 0.43, "Vzz_axis": "towards a neighbouring S", "isotope": "17O", "quadrupole_coupling_size_MHz": 9.86, "highest_NQR_line_MHz": 2.86}, "S1": {"Vzz_1e21_V_per_m2": -28.8, "asymmetry": 0.6, "isotope": "33S", "quadrupole_coupling_size_MHz": 48.4, "highest_NQR_line_MHz": 25.6}, "S2": {"Vzz_1e21_V_per_m2": -29.3, "asymmetry": 0.54, "isotope": "33S", "quadrupole_coupling_size_MHz": 49.2, "highest_NQR_line_MHz": 25.8}, "S3": {"Vzz_1e21_V_per_m2": -18.2, "asymmetry": 0.22, "isotope": "33S", "quadrupole_coupling_size_MHz": 30.5, "highest_NQR_line_MHz": 15.4}, "S4": {"Vzz_1e21_V_per_m2": -31.2, "asymmetry": 0.49, "isotope": "33S", "quadrupole_coupling_size_MHz": 52.4, "highest_NQR_line_MHz": 27.2}}}, "structure": {"cell": {"a": 7.906, "b": 8.961, "c": 11.453, "alpha": 70.6, "beta": 82.93, "gamma": 66.73}, "sites": [["C", "2i", 0.0107, 0.1747, 0.0834], ["C", "2i", 0.0235, 0.3052, 0.7374], ["C", "2i", 0.0596, 0.822, 0.7863], ["C", "2i", 0.0802, 0.6516, 0.7719], ["C", "2i", 0.09, 0.0389, 0.3058], ["C", "2i", 0.1414, 0.2096, 0.5507], ["C", "2i", 0.1911, 0.191, 0.6813], ["C", "2i", 0.2513, 0.8445, 0.7661], ["C", "2i", 0.2572, 0.0096, 0.7752], ["C", "2i", 0.3312, 0.9884, 0.8817], ["C", "2i", 0.3455, 0.2603, 0.6658], ["C", "2i", 0.3858, 0.698, 0.8701], ["H", "2i", 0.0286, 0.5655, 0.3278], ["H", "2i", 0.0307, 0.0539, 0.0695], ["H", "2i", 0.0548, 0.3573, 0.2133], ["H", "2i", 0.0507, 0.0362, 0.4009], ["H", "2i", 0.0364, 0.1607, 0.5486], ["H", "2i", 0.0888, 0.7412, 0.2418], ["H", "2i", 0.0622, 0.3122, 0.823], ["H", "2i", 0.0814, 0.7207, 0.9893], ["H", "2i", 0.1257, 0.9121, 0.2981], ["H", "2i", 0.0861, 0.346, 0.4995], ["H", "2i", 0.1235, 0.6468, 0.6786], ["H", "2i", 0.1433, 0.1894, 0.071], ["H", "2i", 0.176, 0.5391, 0.8376], ["H", "2i", 0.2142, 0.0684, 0.2868], ["H", "2i", 0.262, 0.1506, 0.5003], ["H", "2i", 0.3016, 0.3872, 0.597], ["H", "2i", 0.3459, 0.0874, 0.9092], ["H", "2i", 0.3419, 0.5909, 0.9093], ["H", "2i", 0.3768, 0.2725, 0.7515], ["H", "2i", 0.471, 0.1774, 0.6326], ["O", "2i", 0.4081, 0.2782, 0.9701], ["S", "2i", 0.3534, 0.8243, 0.6104], ["S", "2i", 0.3763, 0.3864, 0.1799], ["S", "2i", 0.3933, 0.7855, 0.9929], ["S", "2i", 0.4646, 0.4247, 0.3244]], "relaxed_in": "r²SCAN+rVV10", "starting_structure": "a measured one from the Crystallography Open Database"}, "ground_state": {"method": "r²SCAN+rVV10", "program": "dft", "energy_above_hull_meV_per_atom": 139, "magnetic_order": "none"}, "notes_on_the_results": {"notes": ["By Löwdin's projections, O's p orbital along the axis of Vzz holds 1.37 electrons, and the two across it 1.79 each on average. These counts move charge from anions to cations, so they compare only between sites with like neighbours, and to about 0.03 electron. In our tests such counts followed large changes of a gradient, but not always those of about 10%.", "The remaining notes are on the crystal's structure and ground state.", "Its volume ends 5% smaller than in the measured structure from which it began. The calculation leaves out thermal and zero-point expansion."]}, "run_times": {"this_property": ["r²SCAN+rVV10 single point with electric field gradients (74 atoms, 60 k-points): 28 s on 16 vCPUs (Intel Xeon).", "r²SCAN+rVV10 single point (74 atoms, 60 k-points): 37 s on 16 vCPUs (AMD EPYC).", "Together these used 17 vCPU-minutes."]}}